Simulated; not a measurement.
{"formula": "Hf3TaV8", "space_group": "P3m1", "property": "relaxed structure and formation energy", "method": {"name": "r²SCAN", "program": "dft", "known_error": "On magnetic metals in our tests, it missed measured formation enthalpies by 0.08 eV per atom and volumes by 2% on average. Its competing phases and elements may have used any of our builds. Put on one zero, their energies agreed within 0.13 meV per atom in nine of ten, but about one magnetic run in fifty ended in another state."}, "notes": ["A learned potential took the relaxation's first steps, and DFT finished it. No distortion of lower symmetry was looked for, except any that an order of spins or orbitals brings, so the crystal may be unstable against one.", "The values with spin–orbit coupling rest on a further run, with no atom moved and the spins started along c. All the others leave it out.", "The hull is built from a list of measured and predicted phases of these elements, in the same method. Most of those were relaxed by a learned potential and then loosely by DFT, which in a few left the potential's cell as it was.", "In our tests the cohesive energies of 22 transition metals missed by 0.4 eV per atom on average, and a compound carries its elements' errors in proportion.", "The states at the Fermi level are averaged over about 0.1 eV.", "A label such as Hf1 counts that element's sites, in the structure's order.", "The formation energy is relative to hcp Hf, bcc Ta and bcc V.", "Our list of phases has no other structure of this formula, so none was compared.", "r²SCAN can give a metal moments that are too large, or that the real one lacks, and can choose the wrong order."], "caution": "Some of these results are doubtful; see the notes after them.", "values": {"formation_energy_eV_per_atom": -0.002, "energy_above_hull_meV_per_atom": 32, "cohesive_energy_eV_per_atom": 5.37, "band_gap_eV": 0.0, "states_at_fermi_level_per_eV_per_atom": 1.25, "unenhanced_sommerfeld_coefficient_mJ_per_K2_per_mol_of_atoms": 2.96, "density_g_per_cm3": 9.73, "volume_Å3_per_atom": 15.99, "magnetic_order": "ferromagnetic", "kind_of_order_is_decided_in_this_method": false, "net_moment_μB_per_formula_unit": 3.48, "formation_energy_with_spin_orbit_eV_per_atom": -0.008, "band_gap_with_spin_orbit_eV": 0.0, "states_at_fermi_level_with_spin_orbit_per_eV_per_atom": 1.28, "dimensions_of_bonding": 3, "is_polar": true, "nearest_neighbours_Å": {"V–V": 2.51, "Hf–V": 2.92, "Ta–V": 2.94}, "neighbours": {"Hf1": "12 V (3 at 2.92 and 9 at 3.02 Å), 3 Ta at 3.15 Å and 1 Hf at 3.17 Å", "Hf2": "12 V (3 at 2.99, 3 at 3.02 and 6 at 3.05 Å) and 4 Hf at 3.17 Å", "Hf3": "12 V (6 at 3.01 and 6 at 3.04 Å), 1 Ta at 3.06 Å and 3 Hf at 3.17 Å", "Ta": "12 V (3 at 2.94, 6 at 3.00 and 3 at 3.03 Å) and 4 Hf (1 at 3.06 and 3 at 3.15 Å)", "V1": "6 V (3 at 2.59 and 3 at 2.61 Å) and 6 Hf (3 at 3.02 and 3 at 3.04 Å) [icosahedron]", "V2": "6 V (3 at 2.53 and 3 at 2.55 Å), 3 Hf at 3.02 Å and 3 Ta at 3.03 Å [icosahedron]", "V3": "6 V at 2.51 to 2.66 Å, 1 Ta at 2.94 Å and 5 Hf (2 at 3.02, 1 at 3.04 and 2 at 3.05 Å) [icosahedron]", "V4": "6 V (1 at 2.55, 2 at 2.56 and 3 at 2.61 Å), 4 Hf (1 at 2.92, 1 at 2.99 and 2 at 3.01 Å) and 2 Ta at 3.00 Å [icosahedron]"}, "lowest_mixture_of_other_formulas": [{"formula": "V", "share_of_atoms": 0.5}, {"formula": "TaV2", "space_group": "P6_3/mmc", "share_of_atoms": 0.25, "formation_energy_eV_per_atom": -0.136, "structure_is_by_analogy": true}, {"formula": "Hf", "share_of_atoms": 0.25}], "energy_above_that_mixture_meV_per_atom": 32}, "structure": {"cell": {"a": 5.168, "c": 8.292}, "sites": [["Hf", "1a", 0, 0, 0], ["Hf", "1a", 0, 0, 0.3825], ["Hf", "1b", "1/3", "2/3", 0.5098], ["Ta", "1b", "1/3", "2/3", 0.8793], ["V", "1c", "2/3", "1/3", 0.4389], ["V", "1c", "2/3", "1/3", 0.9453], ["V", "3d", 0.4949, 0.5051, 0.1877], ["V", "3d", 0.8351, 0.1649, 0.6965]], "relaxed_in": "r²SCAN", "before_relaxation": {"source": "a calculated one from the Alexandria database", "space_group": "P3m1", "cell": {"a": 5.165, "c": 8.293}, "sites": [["Hf", "1a", 0, 0, 0], ["Hf", "1a", 0, 0, 0.376], ["Hf", "1b", "1/3", "2/3", 0.5064], ["Ta", "1b", "1/3", "2/3", 0.8767], ["V", "1c", "2/3", "1/3", 0.4399], ["V", "1c", "2/3", "1/3", 0.9386], ["V", "3d", 0.4959, 0.5041, 0.1849], ["V", "3d", 0.8367, 0.1633, 0.6931]]}}, "notes_on_the_results": {"notes": ["Another state ties with parallel spins, which are shown by convention.", "The TaV₂ in the mixture lies 15 meV per atom below a measured form, which is in space group Fd-3m (COD 1527465).", "The relaxed crystal is itself among the listed phases, one from Alexandria.", "The magnetic order is undecided, since the lowest states are too close to rank with confidence."]}, "run_times": {"relaxation_and_ground_state": ["The learned potential PET-OMat, first guess at the structure, which DFT may not use (12 atoms): 8 s on 4 vCPUs (AMD EPYC).", "r²SCAN single point, 9 runs (12 atoms): from 27 s (288 k-points, light settings) to 1.8 min (288 k-points, spin-polarised, light settings) on 4 vCPUs (AMD EPYC), summing to 11 min.", "r²SCAN single point, 35 runs (spin-polarised): from 33 s (12 atoms, 288 k-points, light settings) to 3.1 min (24 atoms, 288 k-points) on 16 vCPUs, summing to 40 min.", "r²SCAN relaxation, 3 runs: from 17 s (12 atoms, 243 k-points, 5 steps) to 6.8 min (24 atoms, 108 k-points, spin-polarised, 8 steps) on 16 vCPUs (AMD EPYC), summing to 8.2 min.", "r²SCAN single point, 7 runs (spin-polarised, light settings): from 2.1 min (12 atoms, 288 k-points) to 16 min (24 atoms, 144 k-points) on 16 vCPUs (AMD EPYC), summing to 46 min.", "r²SCAN single point (12 atoms, 288 k-points, spin-polarised, light settings): 4.4 min on 4 vCPUs (AMD EPYC).", "r²SCAN single point, 3 runs (12 atoms, 288 k-points, spin-polarised, light settings): 4.5 to 6.7 min each on 32 vCPUs (AMD EPYC), summing to 16 min.", "r²SCAN single point, with its SCF unconverged, 2 runs (12 atoms, 288 k-points, spin-polarised, light settings): 9.7 to 12 min each on 16 vCPUs (AMD EPYC).", "r²SCAN single point, with its SCF unconverged (12 atoms, 288 k-points, spin-polarised, light settings): 11 min on 4 vCPUs (AMD EPYC).", "r²SCAN single point with band energies (12 atoms, 576 k-points, bands at 173 k-points, spin-polarised): 2.2 min on 16 vCPUs (Intel Xeon).", "r²SCAN single point with density of states (12 atoms, 144 k-points, 1,152-point k-mesh for the density of states, spin-polarised): 28 s on 16 vCPUs (AMD EPYC).", "r²SCAN+SOC single point with density of states (12 atoms, 144 k-points, 1,152-point k-mesh for the density of states): 1.7 min on 16 vCPUs (AMD EPYC).", "Together these used 43 vCPU-hours."]}}